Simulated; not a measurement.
{"formula": "RuZnSn4", "space_group": "I4/mcm", "property": "Bader charges", "method": {"name": "r²SCAN, with Bader's analysis of the density", "program": "our DFT code", "known_error": "In our tests on over 100 crystals, our DFT code's and VASP's mean charges of an element differed by 0.01 e in the median, and by about 0.3 e at most, in perchlorates, where our DFT code's match a calculation with all the electrons."}, "notes": ["A Bader charge is not an oxidation state: in a salt it's usually smaller, and in an alloy it also counts how the atoms share the space.", "Our own script averages the atoms' charges, and gives any maximum of the density on a bond between two like atoms of a non-metal or metalloid to those atoms.", "Electrons between the atoms, as in an electride, count as an atom's unless the density has a maximum there.", "The values leave out spin–orbit coupling.", "The remaining notes are on the crystal's structure and ground state.", "r²SCAN puts grey tin, the reference for Sn, about 0.1 eV per atom too far below white tin, the metal (against the real difference in Mehl et al., arXiv:2010.07168). So a metal's formation energy can be about 0.1 eV too high for each Sn atom, as our fit to measured intermetallics also finds, with a wide scatter. That changes its energy above the hull only where elemental Sn is a competing phase."], "values": {"mean_charges_e": {"Ru": -0.78, "Zn": 0.21, "Sn": 0.14}, "mean_basin_volumes_Å3": {"Ru": 19.4, "Zn": 14.9, "Sn": 22.8}}, "structure": {"cell": {"a": 6.781, "c": 10.928}, "sites": [["Ru", "4a", 0, 0, 0.25], ["Zn", "4c", 0, 0, 0], ["Sn", "16l", 0.1552, 0.6552, 0.1372]], "relaxed_in": "r²SCAN", "starting_structure": "a calculated one, made by putting other elements into a structure from the Materials Project or the Crystallography Open Database and relaxing it with the learned potential PET-OMat"}, "ground_state": {"method": "r²SCAN", "program": "our DFT code", "energy_above_hull_meV_per_atom": 32, "magnetic_order": "none"}, "run_times": {"this_property": ["Our DFT code, r²SCAN single point with Bader charges (12 atoms, 432 k-points): 45 s on 4 vCPUs (AMD EPYC)."]}}